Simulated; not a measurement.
{"formula": "LiLa2NbO6", "space_group": "P2_1/c", "property": "Seebeck coefficient against doping and temperature", "of": {"carriers": "holes"}, "method": {"name": "Boltzmann equation at a constant relaxation time, on HSE06's bands with spin–orbit coupling, as our own script fitted them to its levels and r²SCAN's", "program": "The DFT code and BoltzTraP2 26.3.1", "known_error": "In our only tests with gaps over 1 eV in r²SCAN, on three oxides and TiCoSb, whose gaps reach 2.2 eV, it fell short of all 14 measured coefficients, typically by a third."}, "notes": ["BoltzTraP2 interpolated the bands from 224 k-points that symmetry leaves distinct, and misses further points near the edges by about 2 meV.", "Each mass is that of one parabolic band with as many holes and the same conductivity or Seebeck coefficient.", "The values without an axis are for grains of all orientations side by side. In so low a symmetry the axes are the conductivity's principal ones, which are found anew at each doping and temperature.", "While one sign of carrier conducts, the coefficient depends on how the relaxation time changes with energy, and not on its length. The second set of values has scattering in proportion to the density of states, which in doped crystals missed measurements by more, nearly always falling short, and sometimes had the wrong sign.", "Doping only moves the Fermi level in the static crystal's bands, which is crude at 10²¹ per cm³. Phonon drag and polarons are left out, and whether the crystal can be so doped or so heated isn't calculated.", "The remaining notes are on the crystal's structure and ground state.", "In a wide-gap oxide of Ti, V, Nb, Ta, Mo or W, the gap in r²SCAN is typically 0 to 15% below the measured edge of absorption, by our tests."], "caution": "Some of these results are doubtful; see the notes after them.", "values": {"net_doping_per_cm3": [1e+18, 1e+19, 1e+20, 1e+21], "seebeck_coefficient_microvolt_per_K": {"300 K": [770, 572, 374, 179], "600 K": [828, 629, 431, 232], "900 K": [866, 668, 469, 272]}, "seebeck_coefficient_with_scattering_by_density_of_states_microvolt_per_K": {"300 K": [715, 517, 320, 133], "600 K": [799, 600, 402, 207], "900 K": [848, 650, 452, 255]}, "seebeck_coefficient_by_axis_microvolt_per_K": {"best conducting": {"300 K": [767, 569, 370, 174], "600 K": [820, 621, 423, 224], "900 K": [855, 656, 458, 260]}, "second": {"300 K": [770, 572, 374, 182], "600 K": [830, 632, 434, 236], "900 K": [869, 671, 472, 275]}, "third": {"300 K": [780, 581, 383, 187], "600 K": [839, 641, 443, 245], "900 K": [883, 685, 486, 289]}}, "conductivity_over_relaxation_time_1e18_per_ohm_m_s": {"300 K": [0.0068, 0.068, 0.67, 6.1], "600 K": [0.0039, 0.039, 0.39, 3.6], "900 K": [0.0028, 0.028, 0.28, 2.6]}, "conductivity_over_relaxation_time_by_axis_1e18_per_ohm_m_s": {"best conducting": {"300 K": [0.0096, 0.096, 0.95, 8.5], "600 K": [0.0053, 0.053, 0.53, 4.9], "900 K": [0.0036, 0.036, 0.36, 3.4]}, "second": {"300 K": [0.0068, 0.068, 0.67, 6.1], "600 K": [0.004, 0.04, 0.4, 3.7], "900 K": [0.0029, 0.029, 0.29, 2.7]}, "third": {"300 K": [0.0039, 0.039, 0.39, 3.6], "600 K": [0.0025, 0.025, 0.24, 2.3], "900 K": [0.0019, 0.019, 0.19, 1.8]}}, "fermi_level_below_the_valence_band_top_eV": {"300 K": [-0.18, -0.12, -0.06, 0.01], "600 K": [-0.41, -0.29, -0.17, -0.05], "900 K": [-0.66, -0.48, -0.3, -0.12]}, "conductivity_mass_in_electron_masses": {"300 K": [4.2, 4.2, 4.2, 4.6], "600 K": [7.2, 7.2, 7.2, 7.8], "900 K": [10, 10, 10, 11]}, "seebeck_mass_in_electron_masses": {"300 K": [8.6, 8.5, 8.5, 8.0], "600 K": [6.6, 6.6, 6.6, 6.3], "900 K": [6.0, 6.0, 6.0, 5.8]}, "highest_power_factor_over_relaxation_time_1e10_W_per_m_K2_s": {"300 K": 20, "600 K": 20, "900 K": 19}, "doping_at_that_power_factor_per_cm3": {"300 K": 1e+21, "600 K": 1e+21, "900 K": 1e+21}, "seebeck_coefficient_at_that_power_factor_microvolt_per_K": {"300 K": 182, "600 K": 232, "900 K": 272}, "gap_of_these_bands_eV": 5.09}, "structure": {"cell": {"a": 5.62, "b": 5.776, "c": 9.712, "beta": 125.07}, "sites": [["Li", "2a", 0, 0, 0], ["La", "4e", 0.238, 0.0509, 0.7482], ["Nb", "2d", 0.5, 0, 0.5], ["O", "4e", 0.1677, 0.1901, 0.454], ["O", "4e", 0.2603, 0.7156, 0.4482], ["O", "4e", 0.3531, 0.0311, 0.2596]], "relaxed_in": "r²SCAN", "starting_structure": "a calculated one from the Open Quantum Materials Database"}, "ground_state": {"method": "r²SCAN", "program": "dft", "energy_above_hull_meV_per_atom": 5, "magnetic_order": "none"}, "notes_on_the_results": {"notes": ["The bands are r²SCAN's, corrected by a fit to HSE06's own levels at 38 k-points. Near the edges the fit misses a point that is left out of it by about 8 meV, on average.", "The bands have a gap of 5.09 eV, against a gap of 3.95 eV in r²SCAN with spin–orbit coupling. HSE06 places f bands only roughly, so these results would be unreliable if the narrow f bands of La lay near a band edge, which this calculation doesn't tell.", "Within 0.3 eV of their top, the valence bands have maxima at the zone-boundary point k = (0, 0.5, 0) (one valley, shared by 2 bands), at the zone-boundary point k = (0.5, 0, 0) (one valley, 0.04 eV lower), at the zone-boundary point k = (0.5, 0, −0.5) (one valley, 0.05 eV lower), at a point near k = (0.44, 0.03, −0.57) (2 valleys, 0.14 eV lower) and further off at other points. Here k is in the reciprocal axes of the conventional cell. Valleys with a barrier of under 15 meV between them count as one.", "The highest power factor is sought among the dopings of 10¹⁷ to 10²¹ per cm³ that give the coefficient the carriers' own sign, and leave the Fermi level within 0.5 eV of the gap. At 600 and 900 K it is still rising at one of those limits."]}, "run_times": {"this_property": ["r²SCAN+SOC single point with band energies, 7 runs (20 atoms, 36 k-points): from 12 s (bands at 8 k-points) to 40 s (bands at 73 k-points) on 16 vCPUs (AMD EPYC), summing to 3.0 min.", "Gaussian-process model of a hybrid's correction to the bands, 3 runs: 2 to 3 s each on 4 vCPUs (AMD EPYC), summing to 8 s.", "HSE06+SOC single point with band energies, 3 runs (20 atoms, 18 k-points, light settings): from 90 s (bands at 9 k-points) to 1.7 min (bands at 12 k-points) on 16 vCPUs (AMD EPYC), summing to 4.8 min.", "BoltzTraP2, band interpolation and Boltzmann transport (20 atoms, 21 bands, 224 irreducible k-points): 9 s on 4 vCPUs (AMD EPYC).", "BoltzTraP2, band interpolation and search for valleys (20 atoms, 21 bands, 224 irreducible k-points): 4 s on 4 vCPUs (AMD EPYC).", "Together these used 2.1 vCPU-hours."]}}